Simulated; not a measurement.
{"formula": "PbZnSn2Cl8", "space_group": "P-1", "property": "spin–orbit splittings at the band edges", "method": {"name": "r²SCAN with spin–orbit coupling", "program": "dft", "known_error": "In our tests on 11 semiconductors with no atom heavier than tellurium, r²SCAN's split-off energies were typically 5% under the measured ones (in Carrier and Wei, arXiv:cond-mat/0403409), while its gaps are usually too narrow, and its spin splittings have had only one test against measurement (Sakano et al., arXiv:1205.3005)."}, "notes": ["The bands, and so the gap, were made self-consistent with spin–orbit coupling, with no atom moved.", "The crystal has an inversion, which with time reversal keeps every level twofold, so no band's spins are split.", "Coordinates of k are in the reciprocal axes of the conventional cell.", "The remaining notes are on the crystal's structure and ground state.", "Without spin–orbit coupling, the gap in r²SCAN+rVV10 of a halide of Tl or Pb is typically about 10% too narrow.", "With spin–orbit coupling a gap in r²SCAN+rVV10 is usually too narrow, so it needn't be nearer the real one than the gap without."], "caution": "The crystal's structure or ground state is in some doubt; see the notes after the results.", "values": {"r²SCAN_gap_without_the_coupling_eV": 3.29, "r²SCAN_gap_with_the_coupling_eV": 2.71, "valence_top_at": "near k = (−0.29, 0.31, 0.54)", "conduction_bottom_at": "zone-boundary point k = (0, 0.5, 0.5)", "valence_spin_splitting_meV": 0, "valence_spin_splitting_coefficient_α_eV_Å": 0, "conduction_spin_splitting_meV": 0, "conduction_spin_splitting_coefficient_α_eV_Å": 0}, "structure": {"cell": {"a": 5.927, "b": 6.877, "c": 7.738, "alpha": 87.6, "beta": 102.34, "gamma": 87.38}, "sites": [["Pb", "1a", 0, 0, 0], ["Zn", "1b", 0, 0, 0.5], ["Sn", "2i", 0.5202, 0.4119, 0.2823], ["Cl", "2i", 0.2177, 0.7994, 0.3317], ["Cl", "2i", 0.3327, 0.9452, 0.7721], ["Cl", "2i", 0.1498, 0.2875, 0.3933], ["Cl", "2i", 0.25, 0.3787, -0.0214]], "relaxed_in": "r²SCAN+rVV10", "starting_structure": "a calculated one from the Alexandria database"}, "ground_state": {"method": "r²SCAN+rVV10", "program": "dft", "energy_above_hull_meV_per_atom": 67, "magnetic_order": "none"}, "notes_on_the_results": {"notes": ["Without the coupling, neither edge is a threefold level that lies clear of the other bands, so no split-off energy is given.", "The remaining notes are on the crystal's structure and ground state.", "The crystal's relaxation moved far from the starting structure."]}, "run_times": {"this_property": ["r²SCAN single point (12 atoms, 36 k-points): 4 s on 4 vCPUs (AMD EPYC).", "r²SCAN single point (12 atoms, 144 k-points): 13 s on 16 vCPUs (Intel Xeon).", "r²SCAN single point with band energies, 2 runs (12 atoms, 36 k-points): 11 s (bands at 61 k-points) and 15 s (bands at 141 k-points) on 16 vCPUs (Intel Xeon).", "r²SCAN single point with band energies (12 atoms, 36 k-points, bands at 15 k-points): 21 s on 4 vCPUs (Intel Xeon).", "r²SCAN+SOC single point with band energies (12 atoms, 36 k-points, with a search for the band edges over many further k-points): 17 s on 16 vCPUs (Intel Xeon).", "Together these used 17 vCPU-minutes."]}}